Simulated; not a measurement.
{"film": "amorphous In–Ga–Zn oxide (In:Ga:Zn = 4:1:1)", "defect": "one H in an oxygen vacancy", "series": "Single H atoms in oxygen vacancies in amorphous In–Ga–Zn oxide (In:Ga:Zn = 4:1:1), from site to site", "method": "Plane-wave PAW DFT in our DFT code, at the one k-point (¼, ¼, ¼) and at the film's own fixed lattice. r²SCAN found the structures, with the middle of a smooth cutoff at 330 eV in the searches and then at 540 eV. HSE06, DD-PBE0 and HISS are single points at those structures, at 510 eV. DD-PBE0 has 1/ε∞ = 0.257 of exact exchange, by the film's calculated ε∞, and HISS is a double range-separated hybrid. An even number of electrons was relaxed without spin, and then tested for a lower magnetic state in r²SCAN, but in the hybrids only at saddles with a narrow gap. \"HSE06, relaxed\" is no single point, but has each structure converged again in HSE06. At each charge DFT relaxed starting structures about the site, and for a full shell that stayed there a learned potential proposed more. The lowest form at the site was taken, which needn't be the lowest in the cell. Where hops were searched, it then settled, step by step, into any lower minimum that it reaches with its electrons kept, either over less than 0.2 eV or, if that minimum is no hop away, by a way no higher than its lowest hop. Values are for the settled form unless they say otherwise. Only forms with the H on metal were searched, and a hydroxyl beside trapped electrons may lie lower. Further electrons count as the defect's if a metal within 4.2 Å of the H has a good share of them, so their trap may be a new bond beside it. Some starts at −1 moved metals or an O by 1 to 3 Å to make room for one, and how fast such a form arises is unknown. The learned potential followed up only the first round of those starts, and only where that gave a new or lower form. A formation energy has the Fermi level at the conduction edge, counts O from ½O₂ and H from ½H₂ at rest, and has Kumagai and Oba's correction for a charge's images. A level (q/q′) is the Fermi level at which those charges tie. Levels are counted from the same method's conduction edge in the perfect cell, with its atoms at rest, so a negative one is in the gap and a positive one in the band. That edge is at Γ, from a 2×2×2 mesh. Electrons that spread over more than a quarter of the atoms are the band's, and give no value. Atoms' shares and charges, lengths and harmonic wavenumbers are r²SCAN's. A free energy adds the ideal gas and three modes for each atom that comes or goes, and no other change in the film's vibrations or edges. To see whether the glass itself had relaxed, each full shell's form was undone, with any missing O put back in the best of up to 25 holes. A form one hop away wasn't, and may include such a gain. It's the end of one of the lowest few hops, and others may end lower. In, Ga and Zn count as bonded to O within 2.65, 2.35 and 2.5 Å, and to H within 2.45, 2.2 and 2.25. A bond to O is broken or made if it passes that by 0.15 Å on both sides. Coordinates are in Å from the O, the vacant site, the H or the middle of two H.", "film's_making": "The film is modelled by 7 cubic, periodic and stoichiometric cells of 174 atoms, with no surface and no hydrogen of their own. A learned potential cooled each from a melt, at 10 K/ps from 1,900 to 700 K, at no pressure. 1 more of this film's cells was dropped for beginning to crystallise. r²SCAN relaxed the cells to zero pressure, though a cube keeps a shear stress of about 1 GPa, and aged them: it put a vacancy (neutral, and +2) or a proton at each O, or a hydride beside each metal atom, relaxed, undid that and relaxed again, and kept any form that was over 0.04 eV lower with no O–O or metal–metal bond. A wider search can still find lower ones. A sputtered or ALD film isn't made so, and its structure may differ.", "known_errors": "At 34 sites r²SCAN's search was repeated with twice the effort and another seed. Of their 60 forms, 49 kept their energy within 0.05 eV. Seven came out lower, by up to 0.4 eV (about 30% of r²SCAN's gap), and four higher, by up to 0.75. Forms in five compositions were relaxed again in cells eight times as large, in r²SCAN at the lower cutoff and with no new search. Some bare vacancies then gave their electrons to the band, and fell by 0.4 to 1.5 eV (30% of r²SCAN's gap or more), so the small cell can hold forms that a film wouldn't. They were all three neutral ones whose filled level lay within 0.3 eV of the conduction edge, three of 13 from there to 0.7, and seven of nine at +1 within 0.6, but none of 13 deeper forms. With electrons kept at the defect, 39 levels moved by 0.05 eV (root mean square; 4% of that gap), and 81 formation energies by 0.06, but 20 others, in which more than five atoms move over 0.5 Å, by 0.18 (15%). At the same structures, 16 r²SCAN levels differed in VASP by 0.04 eV, and 40 formation energies by 0.07 (root mean squares; 3 and 5% of the gap). From each method's conduction edge, 29 levels lay on average 0.57 eV higher in r²SCAN than in the RPA with G₀W₀'s edge, and 0.40 higher in HSE06 (19 and 14% of G₀W₀'s gap). DD-PBE0's and HISS's differed from the RPA's by 2 and 5% of it (root mean squares), though their gaps are 17% wider. Those tests were made before starts that rearrange the film were added at −1. With about twice the starts, that form's energy then stayed within 0.05 eV at 11 of 16 sites, fell at two, by up to 0.7 eV (about half of r²SCAN's gap), and rose at three, by up to 0.5. In cells eight times as large, 20 forms with two electrons trapped beside one H were relaxed again too. Five of the nine whose filled level lay over r²SCAN's conduction edge or within 0.3 eV of it gave them to the band, but none of 11 deeper ones. With their electrons kept, their levels moved by 0.05 eV (root mean square; 3% of r²SCAN's gap). ", "lab_check": "We found no measured thermodynamic level or formation energy of this defect in an amorphous film, so those and their trends with composition are unchecked. In crystalline ZnO, r²SCAN makes H on an O site a shallow donor, as is observed. Five of hydrogen's harmonic wavenumbers in crystalline ZnO and In₂O₃ were 5.3% from measured ones in r²SCAN (root mean square, with the stretches' anharmonicity taken out), which just misses our bar of 5%. This defect's two were 8% low and 5% high. HSE06's gap of amorphous InGaZnO₄ is 21% under measured ones, and DD-PBE0's and HISS's are 8 to 9% over.", "cell": {"atoms": "In48 Ga12 Zn12 O102", "side_Å": 13.17, "film's_density_g/cm³": 6.37}, "site": "cell 5, site 165 (In4), an O that was chosen at random, apart from its cell's others", "that_O_in_the_perfect_film": {"its_metals_(and_how_many_O_each_has)": "In at 2.11 Å (5 O), In at 2.15 Å (6 O), In at 2.17 Å (6 O), In at 2.54 Å (6 O)", "Bader_charge_e": -1.28, "electron's_potential_energy_over_the_mean_at_O_eV": -0.23, "atoms_within_3.5_Å_xyz": "O 0.00 0.00 0.00; In -0.30 1.48 -1.47; In 1.04 -1.39 -1.28; In -1.58 -0.33 1.45; In 1.06 1.68 1.58; O 0.10 -0.26 -2.87; O -0.93 1.53 2.30; O 2.49 1.81 0.10; O -0.16 3.11 -0.10; O -2.93 1.26 0.36; O 2.64 -1.85 0.08; O 1.86 0.11 2.65; O -0.70 -1.38 3.01; O -3.02 -1.61 0.58"}, "cell's_gap_eV": {"r²SCAN": 1.22, "HSE06": 2.22, "DD-PBE0": 2.98, "HISS": 3.11, "HSE06, relaxed": 2.3}, "calculated_static_permittivity_in_the_correction": 14.0, "charges": [{"charge": "+1", "starting_structures": "28", "hydrogen_is": "H on metal", "hydrogen": [{"nearest_O_Å": 2.806, "its_metals": "In at 1.93 Å (5 O), In at 2.08 Å (5 O)", "Bader_charge_e": -0.48}], "from_the_chosen_site_Å": 0.54, "film's_change": {"furthest_move": "O by 0.82 Å", "move_over_0.5_Å": "1 O", "bonds_broken": "1 In–O", "bonds_made": "1 In–O"}, "atoms_within_3.5_Å_xyz": "H 0.00 0.00 0.00; In 1.08 -0.86 -1.35; In -1.56 0.19 1.36; In -0.48 2.14 -1.59; O 0.07 0.37 -2.78; O -2.20 1.79 -0.18; O 2.73 -1.29 -0.03; O -0.83 2.05 2.15; In 1.20 2.34 1.62; O -0.68 -0.86 2.92; O -0.50 -2.37 -1.98; O 1.84 0.61 2.51; O -3.05 -1.05 0.53; O 2.40 2.24 -0.03", "H's_wavenumbers_cm⁻¹": [1250, 688, 543], "formation_energy_eV": {"r²SCAN": 3.42, "HSE06": 3.4, "DD-PBE0": 3.74, "HISS": 4.01, "HSE06, relaxed": 3.44}, "of_which_the_images'_correction_in_r²SCAN_eV": 0.09, "a_lower_form_one_hop_away": {"hop": "from H on metal to a hydroxyl", "barrier_in_r²SCAN_eV": 1.22, "formation_energy_eV": {"r²SCAN": 3.32, "HSE06": 3.26, "DD-PBE0": 3.62, "HISS": 4.09, "HSE06, relaxed": 3.31}}, "to_add_for_a_free_energy_eV": {"for its O, against 0.2 bar of O₂": {"100 °C": -0.38}, "for its H, against 0.05 bar of H₂": {"100 °C": 0.27, "250 °C": 0.38}, "note": "Those two gases can't be in equilibrium together. In H₂, water sets a far lower potential for O, which wasn't calculated."}}, {"charge": "0", "starting_structures": "7, of which 6 gave electrons to the conduction band and 1 trapped their charge elsewhere in the film", "no_form": "r²SCAN found none here, and the hybrids weren't tried."}, {"charge": "−1", "starting_structures": "68, of which 40 gave electrons to the conduction band, 2 went to another place or bonding and 4 trapped their charge elsewhere in the film", "hydrogen_is": "H on metal", "hydrogen": [{"nearest_O_Å": 2.74, "its_metals": "In at 1.80 Å (5 O), In at 2.29 Å (4 O)", "Bader_charge_e": -0.44}], "trapped_electrons": {"of_the_highest_filled_level": "In with 4 O has 24% (and gains 0.78 e), In with 4 O has 9% (and gains 0.33 e)", "closest_of_those_metals": "In–In at 3.18 Å, against 3.67 in the perfect film"}, "from_the_chosen_site_Å": 1.91, "film's_change": {"furthest_move": "In by 0.32 Å"}, "atoms_within_3.5_Å_xyz": "H 0.00 0.00 0.00; In 0.86 0.33 -1.55; In -1.45 1.54 0.88; O -0.68 -1.16 -2.39; O 2.74 0.12 -0.33; O -0.85 0.56 2.64; O -3.07 0.32 0.22; O 1.69 1.97 2.21; O 0.03 1.50 -3.15; In 3.00 0.43 1.75", "H's_wavenumbers_cm⁻¹": [1417, 640, 527], "trapped_electrons'_Kohn–Sham_level_eV": {"r²SCAN": 0.14, "HSE06": -0.33, "DD-PBE0": -1.03, "HISS": -0.79, "HSE06, relaxed": -0.5}, "formation_energy_eV": {"r²SCAN": 5.34, "HSE06": 4.97, "DD-PBE0": 4.67, "HISS": 5.06, "HSE06, relaxed": 4.93}, "of_which_the_images'_correction_in_r²SCAN_eV": 0.1, "to_add_for_a_free_energy_eV": {"for its O, against 0.2 bar of O₂": {"100 °C": -0.38}, "for its H, against 0.05 bar of H₂": {"100 °C": 0.27}, "note": "Those two gases can't be in equilibrium together. In H₂, water sets a far lower potential for O, which wasn't calculated."}}], "level_(+1/−1)_from_the_conduction_edge_eV": {"r²SCAN": 0.96, "HSE06": 0.79, "DD-PBE0": 0.47, "HISS": 0.53, "HSE06, relaxed": 0.75}, "that_level_with_the_lower_forms_one_hop_away_eV": {"r²SCAN": 1.01, "HSE06": 0.86, "DD-PBE0": 0.53, "HISS": 0.49, "HSE06, relaxed": 0.81}, "stable_charge_at_the_conduction_edge,_before_any_hop": {"r²SCAN": "+1", "HSE06": "+1", "DD-PBE0": "+1", "HISS": "+1", "HSE06, relaxed": "+1"}, "those_methods_agree_on_it": true, "formation_energy_of_this_site's_vacancy_with_no_H,_before_any_settling_elsewhere,_by_charge_eV": {"+2": {"r²SCAN": 3.89, "HSE06": 3.97, "DD-PBE0": 4.65, "HISS": 4.98, "HSE06, relaxed": 4.02}, "0": {"r²SCAN": 3.9, "HSE06": 3.69, "DD-PBE0": 3.73, "HISS": 4.15, "HSE06, relaxed": 3.69}}, "energy_of_filling_it_from_H₂,_for_each_H,_with_electrons_at_the_conduction_edge_eV": {"from charge 0 to +1": {"r²SCAN": -0.48, "HSE06": -0.29, "DD-PBE0": 0.02, "HISS": -0.14, "HSE06, relaxed": -0.26}, "from charge +2 to +1": {"r²SCAN": -0.48, "HSE06": -0.57, "DD-PBE0": -0.91, "HISS": -0.97, "HSE06, relaxed": -0.58}}, "notes": ["At charge −1, in r²SCAN, the highest filled level lies over the conduction edge or within 0.3 eV of it, so in a larger cell the band may take its electrons.", "At charge −1, a start whose charge was trapped further off, and so doesn't count as this defect's, lay 0.2 eV lower in the search."], "note_on_the_runs": "A run of rough relaxations has up to four, with the time of all and the steps of the longest.", "run_times": ["rough r²SCAN relaxations of a search, in our DFT code, 14 runs (174 atoms): 53 to 384 s each on 8 vCPUs (AMD EPYC).", "relaxations with a learned potential, and not DFT, 2 runs (174 atoms): 5 to 6 s each on one shared H100.", "rough r²SCAN relaxations of a search, in our DFT code, 24 runs (174 atoms): 154 to 1,959 s each on 4 vCPUs (AMD EPYC, Intel Xeon).", "r²SCAN relaxation and single point, in our DFT code, 2 runs (174 atoms): 175 to 187 s each on 8 vCPUs (AMD EPYC).", "single points in HSE06, DD-PBE0, HISS, with the search for lower states, in our DFT code, 2 runs (174 atoms): 40 to 51 s each on one H200.", "HSE06 relaxation and single point, in our DFT code, 2 runs (174 atoms): 23 to 42 s each on one H200.", "r²SCAN force constants by finite differences, in our DFT code, 3 runs (174 atoms): 270 to 419 s each on 8 vCPUs (AMD EPYC, Intel Xeon).", "single points in HSE06, DD-PBE0, HISS, with the search for lower states, in our DFT code (174 atoms): 56 s on one H100.", "HSE06 relaxation and single point, in our DFT code (174 atoms): 32 s on one H100.", "the molecule O₂ in each method, in our DFT code (2 atoms): 58 s on one H200.", "the molecule H₂ in each method, in our DFT code (2 atoms): 136 s on one H200.", "r²SCAN relaxation and single point, in our DFT code (174 atoms): 18 s on one H200.", "single points in r²SCAN, HSE06, DD-PBE0, HISS, with the search for lower states, in our DFT code (174 atoms): 136 s on one H200.", "single points in HSE06, with the search for lower states, in our DFT code (174 atoms): 39 s on one H200."]}